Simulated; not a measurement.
{"title": "Oxidant's insertion, on α-cristobalite SiO₂(101) with 4.9 single silanols per nm²: first SiMe₃(NMe₂) binds at O–H and loses NMe₂ as HNMe₂; and in this step O₃ enters a C–H bond of the grafted group's Me", "sort": "oxidant's insertion", "process": "Steps of this sort occur in a co-reactant's half-cycle of atomic layer deposition. These molecules and this surface are one of many combinations that were calculated for comparison, and need not be a working process.", "equation": "O–SiMe₃* + O₃ → O–SiMe₂(CH₂–OOOH)*", "notation": "A star marks what is bound to the surface. The atoms before a grafted atom count the surface's hydrogens that its ligands have taken, and it may be bonded to more. Me is methyl and NMe₂ is dimethylamido.", "surface": "α-cristobalite SiO₂(101) with 4.9 single silanols per nm², carrying the product of O–H* + SiMe₃(NMe₂) → O–SiMe₃* + HNMe₂. Its Si atom is bonded to one O of the face's own", "molecules": ["SiMe₃(NMe₂), (dimethylamino)trimethylsilane (DMATMS)", "O₃, ozone"], "series": [{"series": "on α-cristobalite SiO₂(101) with 4.9 single silanols per nm²: first a precursor of Si binds at O–H and loses NMe₂ as HNMe₂; and in this step O₃ enters a C–H bond of the grafted group's Me", "what_changes": "the rest of the precursor", "here": "SiMe₃(NMe₂)"}], "method": {"slab": "The slab was cut from the bulk crystal, with two sheets of tetrahedra. Its lowest layers are held at the bulk's places, and their cut bonds are capped with H. Its top was annealed with the learned potential PET-MAD-S 1.6, and r²SCAN+rVV10 then chose among several forms. The cell has r²SCAN+rVV10's own lattice constants. For this record DFT relaxed all but the 40 held atoms of the slab's 124 (Si₃₃C₃H₂₄O₆₄), in a periodic cell of 12.86 by 12.86 Å at 99° (1.63 nm²) that is 25 Å high.", "dft": "Plane-wave PAW DFT in our DFT code, with a cutoff of 540 eV (around which the plane waves fade out), the Γ point alone, Gaussian smearing of 0.01 eV and a dipole correction. Each gas is one molecule in a box, at the same cutoff. Structures were converged on r²SCAN+rVV10's own forces, to 0.03 eV/Å unless a doubt says otherwise, by our optimiser, in which a learned potential only chooses the next point. Each energy is then a single point with a search for lower electronic states, magnetic ones included. The values in HSE06-D3(BJ), rev-vdW-DF2 and RPBE are such single points on r²SCAN+rVV10's structures, and not those methods' own minima or saddles. RPBE has no dispersion term, so can put a state that dispersion binds, as it does a large adsorbed molecule, far too high.", "search": "Paths were searched with the potential PET-MAD (PET-MAD-S 1.6, learned from r²SCAN without spin), with D3(BJ) added. From 6 choices of reacting atoms it relaxed 224 poses with the bonds half made, tried to climb from 32 of them to saddles, and drove the bonds from 20 other starts, and found 20 paths, repeats included. A second learned potential made 162 further searches for saddles and relaxed 200 poses of the adsorbed gas. The path that is given began as the second potential's proposal. 7 of the lowest paths were then tried in DFT. The record gives one that runs downhill from the gas if there is one, and otherwise the lowest, preferring those without side reactions. Each saddle has a negative curvature in DFT, and was followed down on both sides. A lower path, or another reaction altogether, may exist. Any barrier between the gas and the path's start wasn't searched for in DFT.", "clusters": "A value “on a cluster” is the slab's in HSE06-D3(BJ), plus the named method's less HSE06-D3(BJ)'s on CH6O3Si, which is cut from each structure around the reacting atoms, with H on its 3 cut bonds. A gas is its own cluster. Those runs are our DFT code's, all-electron and scalar-relativistic, with the functionals in x2c-TZVPPall with added diffuse functions, and with no counterpoise correction. CCSD(T) is on restricted Hartree–Fock orbitals, with a frozen core and frozen natural orbitals, in x2c-TZVPPall, and MP2 adds the step to x2c-QZVPPall with diffuse functions, without extrapolating. Whatever the cluster leaves out, such as most of a molecule's binding by dispersion, stays the hybrid's.", "zero_point_terms": "They are harmonic, from the vibrations of 8 atoms at and around the reacting bonds, with all the others held. Each is for r²SCAN+rVV10's own states, and needn't suit a method whose value is between others."}, "known_errors": ["This sort of step hasn't been checked against measurements. Where 17 of our saddles' energies from the gas were set against experiments, mostly for small molecules on silicon and metals, r²SCAN+rVV10 was off by 0.38 eV on average (70% of their mean size), and too low in 16. On the same structures the error was 0.30 eV (55%) in rev-vdW-DF2, 0.28 eV (51%) in RPBE.", "In 97 random steps of this kind, searched with one potential, a second search with twice the tries found a path more than 0.1 eV lower, or one with no barrier, in 16, where barriers averaged 0.9 eV. Three slower ones hadn't ended, and neither search can find a mechanism that wasn't among its routes.", "On our structures, mostly of non-metals, VASP's single points repeated 133 of r²SCAN+rVV10's barriers to 0.008 eV on average (1% of their mean size), and 159 reaction energies to 0.012 eV (1%). A finer k-mesh moved such values by under 0.01 eV on average (under 1%), and by 0.17 eV at most.", "Energies are electronic ones, extrapolated to no smearing, with no zero-point, thermal or entropy terms and no spin–orbit coupling. They hold for this slab and coverage, and the slab's size wasn't varied for this case."], "doubts": ["Ozone is partly a diradical, which one determinant describes poorly, so its barriers are less sure than the others'.", "Some of these results are doubtful; see the notes after them."], "reacting_bonds": {"site_and_mechanism": "at a CH₃ bonded to one Si", "bonds_to_form": ["C113–O125", "H115–O127"], "bonds_to_break": ["C113–H115"]}, "outcome": "Two saddles were found on the path.", "values": [{"quantity": "barrier", "definition": "The energy of saddle 1 less that of the path's start. It's the path's largest rise from a minimum to a later saddle. In rev-vdW-DF2, another of the path's saddles or minima gives a larger value, which is the one given.", "eV": {"r²SCAN+rVV10": 0.65, "CCSD(T) on a cluster": null, "HSE06-D3(BJ)": 0.79, "rev-vdW-DF2": 0.82, "RPBE": 0.82, "ωB97M-V on a cluster": null}, "agreement": "The slab's 3 methods with dispersion span 0.17 eV, or 26% of r²SCAN+rVV10's value.", "zero_point_term_to_add_eV": {"r²SCAN+rVV10": -0.17}}, {"quantity": "saddle's energy from the gas", "definition": "The energy of saddle 1 less that of the reactants apart. It's negative where the saddle lies below the gas's level. In rev-vdW-DF2, another of the path's saddles or minima gives a larger value, which is the one given.", "eV": {"r²SCAN+rVV10": 0.29, "CCSD(T) on a cluster": null, "HSE06-D3(BJ)": 0.54, "rev-vdW-DF2": 0.54, "RPBE": 0.94, "ωB97M-V on a cluster": null}, "agreement": "The slab's 3 methods with dispersion agree on the sign, and span 0.25 eV, or 86% of r²SCAN+rVV10's value. RPBE, without dispersion, has the same sign as r²SCAN+rVV10.", "zero_point_term_to_add_eV": {"r²SCAN+rVV10": -0.14}}, {"quantity": "reverse barrier", "definition": "The energy of saddle 1 less that of the path's end. It's the largest such rise on the way back from the path's end. In rev-vdW-DF2, another of the path's saddles or minima gives a larger value, which is the one given.", "eV": {"r²SCAN+rVV10": 2.25, "CCSD(T) on a cluster": null, "HSE06-D3(BJ)": 2.54, "rev-vdW-DF2": 2.32, "RPBE": 2.21, "ωB97M-V on a cluster": null}, "agreement": "The slab's 3 methods with dispersion span 0.29 eV, or 13% of r²SCAN+rVV10's value.", "zero_point_term_to_add_eV": {"r²SCAN+rVV10": -0.29}}, {"quantity": "largest rise", "definition": "Each method's own largest rise from one state to a later one, between the reactants and the products, among the states that it calculated. In r²SCAN+rVV10 it's from the path's start to saddle 1.", "eV": {"r²SCAN+rVV10": 0.65, "CCSD(T) on a cluster": null, "HSE06-D3(BJ)": 0.79, "rev-vdW-DF2": 0.82, "RPBE": 0.94, "ωB97M-V on a cluster": null}, "agreement": "The slab's 3 methods with dispersion span 0.17 eV, or 26% of r²SCAN+rVV10's value.", "zero_point_term_to_add_eV": {"r²SCAN+rVV10": -0.17}}, {"quantity": "adsorption energy", "definition": "The energy of the path's start less that of the reactants apart. It's negative where the gas binds, before it reacts. Only places near the reacting sites were searched.", "eV": {"r²SCAN+rVV10": -0.36, "CCSD(T) on a cluster": null, "HSE06-D3(BJ)": -0.25, "rev-vdW-DF2": -0.28, "RPBE": 0.12, "ωB97M-V on a cluster": null}, "agreement": "The slab's 3 methods with dispersion agree on the sign, and span 0.11 eV, or 31% of r²SCAN+rVV10's value. RPBE, without dispersion, has the opposite sign to r²SCAN+rVV10.", "zero_point_term_to_add_eV": {"r²SCAN+rVV10": 0.03}}, {"quantity": "reaction energy", "definition": "The energy of the path's end less that of the reactants apart. It's negative where the step releases energy. The product is the minimum in which this path ends, and may not be the lowest.", "eV": {"r²SCAN+rVV10": -1.97, "CCSD(T) on a cluster": null, "HSE06-D3(BJ)": -2.0, "rev-vdW-DF2": -1.77, "RPBE": -1.27, "ωB97M-V on a cluster": null}, "agreement": "The slab's 3 methods with dispersion agree on the sign, and span 0.23 eV, or 12% of r²SCAN+rVV10's value. RPBE, without dispersion, has the same sign as r²SCAN+rVV10.", "zero_point_term_to_add_eV": {"r²SCAN+rVV10": 0.14}}, {"quantity": "reaction energy to the lowest product found", "definition": "The same equation's energy, to the lowest product of a separate search over sites and conformers, which a learned potential proposed and DFT relaxed. No path to that product was calculated. This case's series take this value. Its route or site, before it relaxed: at a CH₃ bonded to one Si. In it C113 is bonded to H116, H115, O125 and Si112; H114 is bonded to O127; O125 is bonded to C113 and O126; O127 is bonded to H114 and O126.", "eV": {"r²SCAN+rVV10": -2.16, "HSE06-D3(BJ)": -2.17, "rev-vdW-DF2": -1.91, "RPBE": -1.28}, "agreement": "The slab's 3 methods with dispersion agree on the sign, and span 0.26 eV, or 12% of r²SCAN+rVV10's value. RPBE, without dispersion, has the same sign as r²SCAN+rVV10."}], "rate_constants": {"about": "log₁₀ of rates in s⁻¹ over one saddle at one site, by harmonic transition-state theory. Each takes its method's energies, and r²SCAN+rVV10's quantum vibrations of the atoms that the zero-point terms cover, with those under 50 cm⁻¹ raised to that. The spread is that of the methods with dispersion. It isn't the whole error, since tunnelling, other paths, anharmonic motion and the other atoms' entropy are left out. None is given where a barrier is too low for the theory, or from a molecule that the method binds by under 3kT. They haven't been checked against measurements, and aren't rates of growth or etching.", "tables": [{"of": "From the gas over saddle 1. It's for a free site and an ideal gas at 1 Torr, and holds while adsorbed molecules mostly desorb again. None is given where they would mostly fill the site. In rev-vdW-DF2 another saddle or minimum gives a larger rise, so there the step is probably slower.", "rates": [{"celsius": 100, "log10_per_second": {"r²SCAN+rVV10": -0.2, "HSE06-D3(BJ)": -3.6, "rev-vdW-DF2": -3.0, "RPBE": -9.0}, "spread_in_decades": 3.4}, {"celsius": 200, "log10_per_second": {"r²SCAN+rVV10": 0.4, "HSE06-D3(BJ)": -2.3, "rev-vdW-DF2": -1.9, "RPBE": -6.6}, "spread_in_decades": 2.7}, {"celsius": 300, "log10_per_second": {"r²SCAN+rVV10": 0.8, "HSE06-D3(BJ)": -1.4, "rev-vdW-DF2": -1.0, "RPBE": -4.9}, "spread_in_decades": 2.2}, {"celsius": 400, "log10_per_second": {"r²SCAN+rVV10": 1.1, "HSE06-D3(BJ)": -0.8, "rev-vdW-DF2": -0.4, "RPBE": -3.8}, "spread_in_decades": 1.9}]}, {"of": "From the path's start over saddle 1. The molecule can desorb instead, so this doesn't rank gases by how readily they react. In rev-vdW-DF2 another saddle or minimum gives a larger rise, so there the step is probably slower.", "rates": [{"celsius": 100, "log10_per_second": {"r²SCAN+rVV10": 5.6, "HSE06-D3(BJ)": 3.7, "rev-vdW-DF2": 3.9, "RPBE": null}, "spread_in_decades": 1.9}, {"celsius": 200, "log10_per_second": {"r²SCAN+rVV10": 7.0, "HSE06-D3(BJ)": 5.5, "rev-vdW-DF2": 5.7, "RPBE": null}, "spread_in_decades": 1.5}, {"celsius": 300, "log10_per_second": {"r²SCAN+rVV10": 7.9, "HSE06-D3(BJ)": 6.7, "rev-vdW-DF2": 6.8, "RPBE": null}, "spread_in_decades": 1.2}, {"celsius": 400, "log10_per_second": {"r²SCAN+rVV10": 8.6, "HSE06-D3(BJ)": 7.5, "rev-vdW-DF2": 7.6, "RPBE": null}, "spread_in_decades": 1.1}]}, {"of": "Backwards from the path's end over saddle 1. In rev-vdW-DF2 another saddle or minimum gives a larger rise, so there the step is probably slower.", "rates": [{"celsius": 100, "log10_per_second": {"r²SCAN+rVV10": -13.3, "HSE06-D3(BJ)": -17.1, "rev-vdW-DF2": -13.6, "RPBE": -12.7}, "spread_in_decades": 3.8}, {"celsius": 200, "log10_per_second": {"r²SCAN+rVV10": -7.6, "HSE06-D3(BJ)": -10.5, "rev-vdW-DF2": -7.7, "RPBE": -7.1}, "spread_in_decades": 2.9}, {"celsius": 300, "log10_per_second": {"r²SCAN+rVV10": -3.8, "HSE06-D3(BJ)": -6.2, "rev-vdW-DF2": -3.9, "RPBE": -3.4}, "spread_in_decades": 2.4}, {"celsius": 400, "log10_per_second": {"r²SCAN+rVV10": -1.1, "HSE06-D3(BJ)": -3.2, "rev-vdW-DF2": -1.2, "RPBE": -0.7}, "spread_in_decades": 2.1}]}]}, "notes": ["CCSD(T) on a cluster gave no energy for the arriving gas, the path's start, saddle 1 and saddle 2. A closed shell or a doublet on the cluster can't stand for the slab's spin.", "ωB97M-V on a cluster gave no energy for the arriving gas, the path's start, saddle 1 and saddle 2. A closed shell or a doublet on the cluster can't stand for the slab's spin."], "states": {"about": "All of these are r²SCAN+rVV10's, unless a key names another method. An atom's number is its place in the cell, and a bonded neighbour is any atom within about 1.3 times the sum of the covalent radii, which at a saddle can be a mere contact. Energies count from the surface before the step, with any arriving gas far away. An imaginary wavenumber is from DFT's curvature along a direction that the optimiser's model gave, so its size is a lower limit. Stiff vibrations are the harmonic ones above 1300 cm⁻¹, of the atoms around the reacting bonds alone. Atoms' moments are Hirshfeld's. A slab's gap and edges are those of the whole thin slab at its k-points, surface states and underside included, so they aren't the material's own. Where a molecule has no bound empty level, its LUMO is a state of its box. The dipole is the whole cell's, and is positive where its positive end is on top.", "in_order": [{"state": "the surface before the step", "is": "a minimum", "lengths_Å": {"C113–H115": 1.09}, "stiff_vibrations_per_cm": [1458, 1467, 3019, 3092, 3101], "bonded_neighbours_Å": {"C113": "H116 1.09, H114 1.09, H115 1.09, Si112 1.86", "H115": "C113 1.09"}, "bader_charges_e": {"C113": -0.76, "H115": -0.01}, "gap_eV": {"r²SCAN+rVV10": 5.97, "HSE06-D3(BJ)": 6.82}, "band_edges_from_the_vacuum_eV": {"r²SCAN+rVV10": {"highest_filled": -7.32, "lowest_empty": -1.35}, "HSE06-D3(BJ)": {"highest_filled": -7.99, "lowest_empty": -1.17}}, "dipole_e_Å": 0.13}, {"state": "the arriving gas", "is": "a molecule of O₃", "bonded_neighbours_Å": {"O125": "O126 1.27", "O127": "O126 1.27"}, "bader_charges_e": {"O125": -0.1, "O127": -0.1}, "moments_muB": {"molecule": 0.0, "O125": 0.34, "O127": -0.34}, "homo_lumo_gap_eV": {"r²SCAN+rVV10": 2.37, "HSE06-D3(BJ)": 4.42}}, {"state": "the path's start", "is": "a minimum", "energy_eV": -0.36, "lengths_Å": {"C113–O125": 5.22, "H115–O127": 2.58, "C113–H115": 1.09}, "stiff_vibrations_per_cm": [1449, 1458, 3009, 3087, 3105], "bonded_neighbours_Å": {"C113": "H115 1.09, H116 1.09, H114 1.09, Si112 1.86", "H115": "C113 1.09", "O125": "O126 1.25", "O127": "O126 1.27"}, "bader_charges_e": {"C113": -0.76, "H115": 0.02, "O125": -0.08, "O127": -0.16, "sum over the atoms from the gas": -0.01}, "moments_muB": {"cell": 0.0, "O125": 0.27, "O127": -0.26}, "gap_eV": {"r²SCAN+rVV10": 1.09, "HSE06-D3(BJ)": 2.72}, "dipole_e_Å": 0.22}, {"state": "saddle 1", "is": "a saddle", "energy_eV": 0.29, "lengths_Å": {"C113–O125": 3.66, "H115–O127": 1.17, "C113–H115": 1.37}, "angles_deg": {"H115–C113–O125": 34, "C113–H115–O127": 171}, "imaginary_wavenumber_per_cm": 1243, "stiff_vibrations_per_cm": [1340, 1384, 3079, 3165], "bonded_neighbours_Å": {"C113": "H116 1.09, H114 1.09, H115 1.37, Si112 1.86", "H115": "O127 1.17, C113 1.37", "O125": "O126 1.27", "O127": "H115 1.17, O126 1.41"}, "bader_charges_e": {"C113": -0.84, "H115": 0.39, "O125": -0.17, "O127": -0.4, "sum over the atoms from the gas": -0.45}, "moments_muB": {"cell": 0.0, "O125": 0.52, "C113": -0.41, "O126": 0.3, "O127": -0.24}, "gap_eV": {"r²SCAN+rVV10": 2.07, "HSE06-D3(BJ)": 3.06}, "dipole_e_Å": 0.19}, {"state": "intermediate 1", "is": "a minimum", "energy_eV": -0.24, "lengths_Å": {"C113–O125": 5.29, "H115–O127": 0.98, "C113–H115": 2.7}}, {"state": "saddle 2", "is": "a saddle", "energy_eV": 0.21, "lengths_Å": {"C113–O125": 2.8, "H115–O127": 0.98, "C113–H115": 2.38}, "angles_deg": {"H115–C113–O125": 50, "C113–H115–O127": 145}, "imaginary_wavenumber_per_cm": 111, "stiff_vibrations_per_cm": [1374, 1389, 3099, 3201, 3540], "bonded_neighbours_Å": {"C113": "H114 1.09, H116 1.09, Si112 1.85", "H115": "O127 0.98", "O125": "O126 1.26", "O127": "H115 0.98, O126 1.51"}, "bader_charges_e": {"C113": -0.82, "H115": 0.57, "O125": -0.17, "O127": -0.58, "sum over the atoms from the gas": -0.64}, "moments_muB": {"cell": 0.0, "C113": -0.65, "O125": 0.48, "O126": 0.37}, "gap_eV": {"r²SCAN+rVV10": 1.57, "HSE06-D3(BJ)": 2.63}, "dipole_e_Å": 0.14}, {"state": "the path's end", "is": "a minimum", "energy_eV": -1.97, "lengths_Å": {"C113–O125": 1.42, "H115–O127": 0.97, "C113–H115": 2.86}, "stiff_vibrations_per_cm": [1407, 1473, 2974, 3054, 3691], "bonded_neighbours_Å": {"C113": "H114 1.10, H116 1.10, O125 1.42, Si112 1.90", "H115": "O127 0.97", "O125": "C113 1.42, O126 1.48", "O127": "H115 0.97, O126 1.41"}, "bader_charges_e": {"C113": -0.17, "H115": 0.57, "O125": -0.62, "O127": -0.53, "sum over the atoms from the gas": -1.21}, "gap_eV": {"r²SCAN+rVV10": 5.28, "HSE06-D3(BJ)": 6.88}, "dipole_e_Å": 0.34}]}, "structures": {"about": "Positions in Å of the reacting groups and the atoms that hold them, with the vacuum along +z. The slab is periodic in its plane, so two bonded atoms may be printed a cell apart. The minima and saddles are r²SCAN+rVV10's.", "the path's start": "Si112 0.85 10.64 15.42; C113 2.45 10.20 16.26; H114 2.96 9.40 15.71; H115 3.12 11.06 16.32; H116 2.28 9.84 17.27; O125 4.38 14.82 14.77; O126 4.22 14.10 15.78; O127 3.06 13.61 15.97", "saddle 1": "Si112 0.71 10.85 15.38; C113 2.22 10.99 16.46; H114 3.20 10.80 16.03; H115 2.32 12.34 16.64; H116 2.16 10.66 17.50; O125 3.63 14.11 15.17; O126 3.71 13.85 16.41; O127 2.47 13.46 16.96", "saddle 2": "Si112 0.78 10.87 15.39; C113 2.29 11.08 16.43; H114 3.29 11.10 16.00; H115 1.61 13.21 17.23; H116 2.28 11.06 17.52; O125 3.11 13.63 15.64; O126 3.23 14.14 16.79; O127 1.92 14.09 17.54", "the path's end": "Si112 1.09 10.88 15.41; C113 2.36 11.95 16.33; H114 3.35 11.74 15.93; H115 3.59 13.61 18.32; H116 2.33 11.71 17.41; O125 2.02 13.31 16.13; O126 3.11 14.19 16.61; O127 2.99 14.30 18.01"}, "notes_on_the_results": {"doubts": ["The total spin changes between saddle 1 and intermediate 1. The crossing between the spin states wasn't calculated, and may lie higher or slow the step.", "The total spin changes between intermediate 1 and saddle 2. The crossing between the spin states wasn't calculated, and may lie higher or slow the step.", "The single point of intermediate 1 has a force of 0.18 eV/Å, where the run that made its structure had 0.02.", "The program warned of the electronic state or energy of intermediate 1 (uncompensated moments)."]}, "run_times": ["search for the lowest product with the learned potential PET-MAD and D3(BJ), 2 runs (127 to 134 atoms): 604 to 1,367 s each on 16 vCPUs (AMD EPYC).", "first guesses at the step's saddles with the learned potential PET-MAD and D3(BJ), 2 runs (127 to 134 atoms): 273 to 472 s each on 16 vCPUs (AMD EPYC, Intel Xeon).", "relaxations with a learned potential, and not DFT, 3 runs (124 to 127 atoms): 34 to 45 s each on one shared H100.", "checks of the proposed structures with the learned potential PET-MAD and D3(BJ), 3 runs (127 to 134 atoms): 45 to 304 s each on 8 vCPUs (AMD EPYC, Intel Xeon).", "r²SCAN+rVV10 relaxation in our DFT code, with the learned potential PET-MAD choosing the steps, 15 runs (112 to 127 atoms): 32 to 664 s each on 16 vCPUs (AMD EPYC).", "r²SCAN+rVV10 single point in our DFT code, with a search for lower electronic states, 20 runs (112 to 127 atoms): 43 to 901 s each on 16 vCPUs (AMD EPYC, Intel Xeon).", "r²SCAN+rVV10 relaxation of a molecule in our DFT code, with the learned potential PET-MAD choosing the steps, 3 runs (3 to 22 atoms): 18 to 55 s each on 8 vCPUs (AMD EPYC).", "r²SCAN+rVV10 single point of a molecule in our DFT code, with a search for lower electronic states, 3 runs (3 to 22 atoms): 31 to 55 s each on 8 vCPUs (AMD EPYC).", "search for the step's paths with the learned potential PET-MAD and D3(BJ) (127 atoms): 4,604 s on 16 vCPUs (Intel Xeon).", "searches for saddles and their ends with a learned potential, and not DFT, 3 runs (127 atoms): 40 to 310 s each on one shared H100.", "turning groups about their bonds, with no energies: 3 s on 4 vCPUs (AMD EPYC).", "r²SCAN+rVV10 search for saddles and their ends in our DFT code, with the learned potential PET-MAD choosing the steps (127 atoms): 8,381 s on 16 vCPUs (AMD EPYC).", "rev-vdW-DF2 single point in our DFT code, with a search for lower electronic states, 2 runs (124 to 127 atoms): 39 to 80 s each on 16 vCPUs (AMD EPYC).", "RPBE single point in our DFT code, with a search for lower electronic states, 2 runs (124 to 127 atoms): 28 to 45 s each on 16 vCPUs (AMD EPYC).", "HSE06-D3(BJ) single point in our DFT code, with a search for lower electronic states, 2 runs (124 to 127 atoms): 17 to 18 s each on one H200.", "ωB97M-V single point in our DFT code, with a search for lower electronic states (127 atoms): 26 s on one H200.", "rev-vdW-DF2 single point of a molecule in our DFT code, with a search for lower electronic states (3 atoms): 19 s on 8 vCPUs (AMD EPYC).", "RPBE single point of a molecule in our DFT code, with a search for lower electronic states (3 atoms): 10 s on 8 vCPUs (AMD EPYC).", "HSE06-D3(BJ) single point of a molecule in our DFT code, with a search for lower electronic states (3 atoms): 12 s on 8 vCPUs (AMD EPYC).", "rev-vdW-DF2 single points on 4 structures in our DFT code, with a search for lower electronic states (127 atoms): 362 s on 16 vCPUs (AMD EPYC).", "RPBE single points on 4 structures in our DFT code, with a search for lower electronic states (127 atoms): 232 s on 16 vCPUs (AMD EPYC).", "HSE06-D3(BJ) single points on 4 structures in our DFT code, with a search for lower electronic states (127 atoms): 53 s on one H200.", "r²SCAN+rVV10 force constants by finite differences in our DFT code, 5 runs (124 to 127 atoms): 278 to 1,433 s each on 16 vCPUs (AMD EPYC).", "r²SCAN+rVV10 force constants by finite differences in our DFT code (3 atoms): 103 s on 8 vCPUs (AMD EPYC).", "single points of a molecule or a capped cluster in HSE06-D3(BJ), ωB97M-V, r²SCAN+rVV10, in a triple-zeta basis, in our DFT code, 2 runs (8 to 11 atoms): 8 to 12 s each on 8 vCPUs (AMD EPYC, Intel Xeon).", "CCSD(T) of a molecule or a capped cluster in a triple-zeta basis, with MP2 in a quadruple-zeta one, in our DFT code, 2 runs (8 to 11 atoms): 10 to 39 s each on 8 vCPUs (AMD EPYC)."]}